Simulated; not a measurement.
{"subject": "A step of wet etching: the Si–C bond of Si(OH)₃–CF₃, attacked in water by H₃O⁺ (hydrolysis), with 3 further water molecules", "context": "The cluster is a free molecule that stands for one site of a low-k film, as made or after a plasma, with no lattice to hold it. The etchant is met in acid baths. Clusters and etchants are crossed systematically, so this needn't be a workable etch, and one step's rate isn't a film's etch rate.", "cluster_smiles": "O[Si:1](O)(O)[C:2](F)(F)F", "etchant_smiles": "[OH3+:3]", "numbered_atoms": "1 is the centre, 2 leaves it, and 3 or an atom like it attacks. Protons on N, O, S and halogens are free to move, so the names are of the starting forms.", "total_charge": 1, "method": {"search": "A learned potential (OrbMol-v2), with a correction for the solvent that we fitted to DFT, searched at random for the complexes, intermediates and saddles, with protons passing directly or by way of the other molecules. It kept only paths on which the named etchant breaks the named bond, though a water may bind the centre too, and which leave the cluster's other bonds whole. So an attack by another of the molecules, on another bond or on a capping group may be faster. Most of that search ran on a quicker network that we taught to copy the potential, which then refined the lowest. All structures are closed shells, so no path by way of radicals, or of the solid's own electrons and holes, was searched.", "structures_and_vibrations": "B3LYP-D4 in PySCF, in a C-PCM continuum of water with SMD's radii (but at least 2 Å for metals), then converged the lowest candidates, followed each saddle downhill to both its ends by relaxations in short steps, and gave the vibrations, by differences of its forces. Its basis is def2-SVP on H to F, and def2-TZVP on heavier atoms without the main groups' f functions, with diffuse functions on N, chalcogens and halogens. Every structure, vibration and energy here is from DFT or beyond. ", "energies": "Final energies are single points by PySCF, in the def2-TZVPD basis with density fitting, in SMD's continuum of water at 25 °C, with SMD18's radii for Br and I and at least 2 Å for each metal. Elements past Kr have def2's scalar-relativistic core potentials, and there is no other relativity, no spin–orbit coupling and no counterpoise correction. The second continuum is C-PCM, with 1.2 times the van der Waals radii (1.32 Å for H, and at least 2.4 Å for metals) and no surface tensions. The values in a vacuum are on the same structures. There most ions with two or more negative charges don't bind their last electrons, which only the basis holds in. CCSD(T) is a composite estimate of its basis limit in a vacuum, with ωB97M-V's solvation energy added: Hartree–Fock in quadruple zeta, MP2's correlation extrapolated from triple and quadruple zeta (both by PySCF), and Psi4's DLPNO-CCSD(T) less its local MP2 in triple zeta, with its normal cut-offs, but for a tight one on pairs and looser ones on triples. The bases are jun-cc-pV(n+d)Z for H, B to F and Al to Cl, cc-pwCVnZ for the d block, and aug-cc-pwCVnZ less its highest diffuse shell for the heavier p block, with core potentials from Cu on. The d block's outer cores and the heavier p block's d shells are correlated, and other cores are frozen. On 14 small reactions of ours, the local approximation was 0.014 eV (0.6% of their mean size) from canonical CCSD(T) on average, and at most 0.04 eV (3%), and bound every complex a little too weakly.", "charges_and_bond_orders": "Charges, Wiberg's bond orders (both in intrinsic atomic orbitals) and frontier levels are ωB97M-V's in SMD. Atoms are numbered by their lines in that point's own structure, and angles are in degrees.", "free_energies": "A free energy adds to each method's energy the zero-point and thermal terms of a rigid rotor and harmonic oscillator, with Grimme's free-rotor entropy for soft modes, at 1 mol/L. Each state is the lowest arrangement that was found for it, with no symmetry number or entropy of conformers, so values are for one bond. Changes of conformer and of hydrogen bonds, the moves of protons away from an intermediate's centre or within the reactants' and products' complexes, and a metal's uptake of water are all taken to be fast.", "barriers_and_rates": "The barrier is the largest rise in free energy along the path, from the separate reactants, their complex, or any intermediate that is reached before that rise's top. B3LYP-D4, with estimated thermal terms, judges which minima off the path are so reached. But where such a minimum seemed deep enough to raise the barrier, and its way in lay within about 30 kJ/mol of that top, ωB97M-V at 25 °C settles it for all methods. Every method's barrier is along the path that is lowest by ωB97M-V, which needn't be its own lowest. Rates are Eyring's, with no tunnelling or recrossing. The continuum is that of pure water at 25 °C at every temperature, which is a rough stand-in for a hot or concentrated bath, and its own entropy is counted in the energy. Bringing molecules together costs a gas's entropy here, so a barrier from the separate reactants probably grows too fast with temperature, by roughly 15 kJ/mol in 100 K, and these rates give no reliable activation energy."}, "known_errors": "These calculations missed their check against measurements, in every method. On 31 measured rates of molecules in water, ωB97M-V's barriers are 13 kJ/mol (17%) off on average, which is over a hundredfold in rate. It orders 49 of 53 clearly different pairs of molecules' rates rightly, but its differences are about as far off as the measured ones are large. Against 19 etch rates of Si, Ge and their compounds, each taken as one site's barrier, it's 27 kJ/mol (30%) off, and orders only 16 of 21 clear pairs rightly, so it doesn't predict selectivities. Its 22 activation energies are 30 kJ/mol (51%) too low on average. No molecule tested an oxidation, fluoride's attack on Si, or any bond of Si or Ge but Si–O, and nothing tested HfO₂, ZrO₂, a low-k film or any III–V compound but AlN. H₃O⁺ has to stay beside the bond, and one of its own few waters attacks, so its barrier is probably higher than in a bath. Water's own path also runs in such a bath, so a barrier above water's doesn't mean that this etchant slows the step. In our own tests, three new searches in place of the one, with an earlier and less thorough way of following them up, moved 102 barriers by 4 kJ/mol (6%) on average, 13 of them by over 10, and by at most 26. Converging and vibrating the structures again in a triple-zeta basis on every atom moved 21 smaller cases' barriers by 1.2 kJ/mol (1.4%) on average, and by at most 4. The forces leave out the grid's response. Adding it, on a finer grid, moved 34 structures' free energies by 0.3 kJ/mol on average (0.4% of a typical barrier), and by at most 3.", "separate_reactants": {"about": "The zero of every level is the cluster alone at 1 mol/L, and the etchant together with its waters at 1 mol/L, each in the continuum.", "cluster": {"centre": "Si2", "centre's_charge": 1.83, "centre's_neighbours": [{"atoms": "Si2–C5", "group": "C(F)(F)(F), which leaves", "length_ang": 1.929, "bond_order": 0.67, "charge": 0.56}, {"atoms": "Si2–O1", "group": "OH", "length_ang": 1.621, "bond_order": 0.77, "charge": -0.91, "hydrogen_bonds_accepted": 0, "angle_from_the_leaving_atom": 109}, {"atoms": "Si2–O3", "group": "OH", "length_ang": 1.624, "bond_order": 0.77, "charge": -0.91, "hydrogen_bonds_accepted": 0, "angle_from_the_leaving_atom": 108}, {"atoms": "Si2–O4", "group": "OH", "length_ang": 1.619, "bond_order": 0.79, "charge": -0.9, "hydrogen_bonds_accepted": 0, "angle_from_the_leaving_atom": 102}], "highest_filled_eV": -11.665, "lowest_empty_eV": 0.668, "imaginary_modes_counted_as_real_per_cm": ["15i"]}, "etchant_with_its_waters": {"molecules": "H₃O⁺ + 3 H₂O", "highest_filled_eV": -12.24, "imaginary_modes_counted_as_real_per_cm": ["30i"]}}, "mechanism": "associative: the centre takes a new group, and the bond breaks afterwards", "lowest_path_found": [{"point": "the reactants' complex", "molecules": "SiCH₃O₃F₃ + H₃O⁺ + 3 H₂O", "energy_without_thermal_terms_by_ωB97M-V_kJ_per_mol": -41.9, "centre": "Si2", "centre's_charge": 1.8, "centre's_neighbours": [{"atoms": "Si2–C5", "group": "C(F)(F)(F), which leaves", "length_ang": 1.928, "bond_order": 0.69, "charge": 0.57}, {"atoms": "Si2–O1", "group": "OH", "length_ang": 1.611, "bond_order": 0.81, "charge": -0.92, "hydrogen_bonds_accepted": 0, "angle_from_the_leaving_atom": 105}, {"atoms": "Si2–O3", "group": "OH", "length_ang": 1.642, "bond_order": 0.72, "charge": -0.88, "hydrogen_bonds_accepted": 1, "angle_from_the_leaving_atom": 108}, {"atoms": "Si2–O4", "group": "OH", "length_ang": 1.614, "bond_order": 0.81, "charge": -0.92, "hydrogen_bonds_accepted": 0, "angle_from_the_leaving_atom": 104}]}, {"point": "saddle 1", "what": "Between the two ends of its descents, Si2–O9 forms and H21 moves from O9 to O11.", "unstable_mode_per_cm": "89i", "that_mode_mostly_changes": ["Si2–O9"], "free_energy_at_25_C_kJ_per_mol": {"ωB97M-V": 100.4, "PBE0-D3(BJ)": 104.3, "r²SCAN-D4": 97.6, "LC-ωPBE-D3(BJ)": 106.0, "ωB97M-V in C-PCM": 113.6}, "energy_without_thermal_terms_by_ωB97M-V_kJ_per_mol": 21.7, "centre": "Si2", "centre's_charge": 1.76, "centre's_neighbours": [{"atoms": "Si2–C5", "group": "C(F)(F)(F), which leaves", "length_ang": 1.975, "bond_order": 0.66, "charge": 0.57}, {"atoms": "Si2–O1", "group": "OH", "length_ang": 1.668, "bond_order": 0.74, "charge": -0.9, "hydrogen_bonds_accepted": 0, "angle_from_the_leaving_atom": 148}, {"atoms": "Si2–O3", "group": "OH", "length_ang": 1.682, "bond_order": 0.68, "charge": -0.93, "hydrogen_bonds_accepted": 0, "angle_from_the_leaving_atom": 88}, {"atoms": "Si2–O4", "group": "OH", "length_ang": 1.675, "bond_order": 0.64, "charge": -0.85, "hydrogen_bonds_accepted": 1, "angle_from_the_leaving_atom": 100}, {"atoms": "Si2–O9", "group": "OH₂", "length_ang": 1.983, "bond_order": 0.35, "charge": -0.71, "hydrogen_bonds_accepted": 0, "angle_from_the_leaving_atom": 81}], "other_changing_bonds": [{"atoms": "O9–H21", "length_ang": 1.023, "bond_order": 0.65}, {"atoms": "O11–H21", "length_ang": 1.55, "bond_order": 0.18}]}, {"point": "intermediate 1", "what": "an adduct", "molecules": "SiCH₄O₄F₃⁻ + 2 H₃O⁺ + H₂O", "free_energy_at_25_C_kJ_per_mol": {"ωB97M-V": 85.7, "PBE0-D3(BJ)": 87.7, "r²SCAN-D4": 78.2, "LC-ωPBE-D3(BJ)": 89.7, "ωB97M-V in C-PCM": 106.4}, "energy_without_thermal_terms_by_ωB97M-V_kJ_per_mol": 2.5, "centre": "Si2", "centre's_charge": 1.76, "centre's_neighbours": [{"atoms": "Si2–C5", "group": "C(F)(F)(F), which leaves", "length_ang": 2.009, "bond_order": 0.6, "charge": 0.55}, {"atoms": "Si2–O1", "group": "OH", "length_ang": 1.729, "bond_order": 0.62, "charge": -0.95, "hydrogen_bonds_accepted": 0, "angle_from_the_leaving_atom": 178}, {"atoms": "Si2–O3", "group": "OH", "length_ang": 1.722, "bond_order": 0.59, "charge": -0.83, "hydrogen_bonds_accepted": 1, "angle_from_the_leaving_atom": 87}, {"atoms": "Si2–O4", "group": "OH", "length_ang": 1.674, "bond_order": 0.7, "charge": -0.92, "hydrogen_bonds_accepted": 0, "angle_from_the_leaving_atom": 86}, {"atoms": "Si2–O9", "group": "OH", "length_ang": 1.723, "bond_order": 0.59, "charge": -0.83, "hydrogen_bonds_accepted": 1, "angle_from_the_leaving_atom": 87}]}, {"point": "saddle 2", "what": "Between the two ends of its descents, Si2–C5 breaks, H15 moves from O4 to C5 and H21 moves from O11 to O4.", "unstable_mode_per_cm": "145i", "that_mode_mostly_changes": ["C5–H15", "Si2–C5"], "free_energy_at_25_C_kJ_per_mol": {"ωB97M-V": 146.5, "PBE0-D3(BJ)": 153.5, "r²SCAN-D4": 144.6, "LC-ωPBE-D3(BJ)": 160.3, "ωB97M-V in C-PCM": 168.8}, "energy_without_thermal_terms_by_ωB97M-V_kJ_per_mol": 69.7, "centre": "Si2", "centre's_charge": 1.92, "centre's_neighbours": [{"atoms": "Si2–C5", "group": "C(F)(F)(F), which leaves", "length_ang": 2.882, "bond_order": 0.15, "charge": 0.36}, {"atoms": "Si2–O1", "group": "OH", "length_ang": 1.637, "bond_order": 0.74, "charge": -0.92, "hydrogen_bonds_accepted": 0, "angle_from_the_leaving_atom": 175}, {"atoms": "Si2–O3", "group": "OH", "length_ang": 1.658, "bond_order": 0.68, "charge": -0.85, "hydrogen_bonds_accepted": 1, "angle_from_the_leaving_atom": 77}, {"atoms": "Si2–O4", "group": "OH", "length_ang": 1.665, "bond_order": 0.66, "charge": -0.85, "hydrogen_bonds_accepted": 1, "angle_from_the_leaving_atom": 75}, {"atoms": "Si2–O9", "group": "OH", "length_ang": 1.63, "bond_order": 0.77, "charge": -0.9, "hydrogen_bonds_accepted": 0, "angle_from_the_leaving_atom": 78}], "other_changing_bonds": [{"atoms": "O4–H21", "length_ang": 1.488, "bond_order": 0.2}, {"atoms": "C5–H15", "length_ang": 2.225, "bond_order": 0.05}, {"atoms": "O11–H21", "length_ang": 1.041, "bond_order": 0.62}]}, {"point": "the products' complex", "molecules": "SiH₄O₄ + CHF₃ + H₃O⁺ + 2 H₂O", "energy_without_thermal_terms_by_ωB97M-V_kJ_per_mol": -150.9, "centre": "Si2", "centre's_charge": 1.96, "centre's_neighbours": [{"atoms": "Si2–C5", "group": "CH(F)(F)(F), which leaves", "length_ang": 4.22, "bond_order": 0, "charge": 0.83}, {"atoms": "Si2–O1", "group": "OH", "length_ang": 1.627, "bond_order": 0.78, "charge": -0.9, "hydrogen_bonds_accepted": 0}, {"atoms": "Si2–O3", "group": "OH", "length_ang": 1.623, "bond_order": 0.78, "charge": -0.92, "hydrogen_bonds_accepted": 0}, {"atoms": "Si2–O4", "group": "OH", "length_ang": 1.653, "bond_order": 0.7, "charge": -0.88, "hydrogen_bonds_accepted": 1}, {"atoms": "Si2–O9", "group": "OH", "length_ang": 1.644, "bond_order": 0.72, "charge": -0.89, "hydrogen_bonds_accepted": 1}]}], "barrier": {"range_over_the_methods_kJ_per_mol": 24.2, "that_range_as_percent_of_ωB97M-V's_barrier": 17, "by_ωB97M-V_it_runs": "from the separate reactants to saddle 2", "its_parts_by_ωB97M-V_kJ_per_mol": {"energy_in_a_vacuum": 215.7, "the_continuum": -146.1, "zero_point_energy": 15.0, "thermal_enthalpy": -7.8, "minus_T_times_entropy": 69.6}, "the_same_rise_by_the_structures'_B3LYP-D4_kJ_per_mol": 154.0}, "rates": [{"celsius": 25, "barrier_by_ωB97M-V_kJ_per_mol": 146.5, "log10_of_the_rate_per_second_with_1_mol_per_L_of_etchant": {"ωB97M-V": -12.9, "PBE0-D3(BJ)": -14.1, "r²SCAN-D4": -12.5, "LC-ωPBE-D3(BJ)": -15.3, "ωB97M-V in C-PCM": -16.8}, "log10_of_the_dilute_rate_constant_from_the_separate_reactants_by_ωB97M-V_L_per_mol_s": -12.9}, {"celsius": 80, "barrier_by_ωB97M-V_kJ_per_mol": 159.2, "log10_of_the_rate_per_second_with_1_mol_per_L_of_etchant": {"ωB97M-V": -10.7, "PBE0-D3(BJ)": -11.7, "r²SCAN-D4": -10.4, "LC-ωPBE-D3(BJ)": -12.7, "ωB97M-V in C-PCM": -14.0}}, {"celsius": 160, "barrier_by_ωB97M-V_kJ_per_mol": 177.8, "log10_of_the_rate_per_second_with_1_mol_per_L_of_etchant": {"ωB97M-V": -8.5, "PBE0-D3(BJ)": -9.3, "r²SCAN-D4": -8.3, "LC-ωPBE-D3(BJ)": -10.2, "ωB97M-V in C-PCM": -11.2}}], "another_path": {"mechanism": "associative: the centre takes a new group, and the bond breaks afterwards", "points": ["the reactants' complex", {"point": "saddle 3", "what": "Between the two ends of its descents, Si2–O12 forms.", "unstable_mode_per_cm": "143i", "that_mode_mostly_changes": ["Si2–O12"], "free_energy_at_25_C_kJ_per_mol": {"ωB97M-V": 57.4, "PBE0-D3(BJ)": 60.4, "r²SCAN-D4": 55.7, "LC-ωPBE-D3(BJ)": 64.1, "ωB97M-V in C-PCM": 64.2}, "energy_without_thermal_terms_by_ωB97M-V_kJ_per_mol": -16.7, "centre": "Si2", "centre's_charge": 1.77, "centre's_neighbours": [{"atoms": "Si2–C5", "group": "C(F)(F)(F), which leaves", "length_ang": 1.95, "bond_order": 0.67, "charge": 0.56}, {"atoms": "Si2–O1", "group": "OH", "length_ang": 1.652, "bond_order": 0.7, "charge": -0.86, "hydrogen_bonds_accepted": 1, "angle_from_the_leaving_atom": 101}, {"atoms": "Si2–O3", "group": "OH", "length_ang": 1.645, "bond_order": 0.73, "charge": -0.87, "hydrogen_bonds_accepted": 1, "angle_from_the_leaving_atom": 102}, {"atoms": "Si2–O4", "group": "OH", "length_ang": 1.629, "bond_order": 0.79, "charge": -0.89, "hydrogen_bonds_accepted": 0, "angle_from_the_leaving_atom": 96}, {"atoms": "Si2–O12", "group": "OH₂", "length_ang": 2.369, "bond_order": 0.18, "charge": -0.74, "hydrogen_bonds_accepted": 0, "angle_from_the_leaving_atom": 177}]}, {"point": "intermediate 2", "what": "an adduct", "molecules": "SiCH₅O₄F₃ + H₃O⁺ + 2 H₂O", "free_energy_at_25_C_kJ_per_mol": {"ωB97M-V": 56.0, "PBE0-D3(BJ)": 59.2, "r²SCAN-D4": 53.0, "LC-ωPBE-D3(BJ)": 61.2, "ωB97M-V in C-PCM": 69.9}, "energy_without_thermal_terms_by_ωB97M-V_kJ_per_mol": -30.8, "centre": "Si2", "centre's_charge": 1.75, "centre's_neighbours": [{"atoms": "Si2–C5", "group": "C(F)(F)(F), which leaves", "length_ang": 1.972, "bond_order": 0.64, "charge": 0.56}, {"atoms": "Si2–O1", "group": "OH", "length_ang": 1.681, "bond_order": 0.66, "charge": -0.87, "hydrogen_bonds_accepted": 1, "angle_from_the_leaving_atom": 96}, {"atoms": "Si2–O3", "group": "OH", "length_ang": 1.661, "bond_order": 0.7, "charge": -0.88, "hydrogen_bonds_accepted": 1, "angle_from_the_leaving_atom": 92}, {"atoms": "Si2–O4", "group": "OH", "length_ang": 1.645, "bond_order": 0.76, "charge": -0.9, "hydrogen_bonds_accepted": 0, "angle_from_the_leaving_atom": 92}, {"atoms": "Si2–O12", "group": "OH₂", "length_ang": 1.992, "bond_order": 0.34, "charge": -0.69, "hydrogen_bonds_accepted": 0, "angle_from_the_leaving_atom": 178}]}, {"point": "saddle 4", "what": "Between the two ends of its descents, Si2–C5 breaks, H16 moves from O1 to O10 and H23 moves from O12 to C5.", "unstable_mode_per_cm": "154i", "that_mode_mostly_changes": ["C5–H23"], "free_energy_at_25_C_kJ_per_mol": {"ωB97M-V": 153.9, "PBE0-D3(BJ)": 161.3, "r²SCAN-D4": 152.1, "LC-ωPBE-D3(BJ)": 170.2, "ωB97M-V in C-PCM": 181.3}, "energy_without_thermal_terms_by_ωB97M-V_kJ_per_mol": 73.3, "centre": "Si2", "centre's_charge": 1.92, "centre's_neighbours": [{"atoms": "Si2–C5", "group": "C(F)(F)(F), which leaves", "length_ang": 2.94, "bond_order": 0.12, "charge": 0.36}, {"atoms": "Si2–O1", "group": "OH", "length_ang": 1.658, "bond_order": 0.68, "charge": -0.85, "hydrogen_bonds_accepted": 1, "angle_from_the_leaving_atom": 179}, {"atoms": "Si2–O3", "group": "OH", "length_ang": 1.642, "bond_order": 0.73, "charge": -0.89, "hydrogen_bonds_accepted": 1, "angle_from_the_leaving_atom": 79}, {"atoms": "Si2–O4", "group": "OH", "length_ang": 1.664, "bond_order": 0.68, "charge": -0.86, "hydrogen_bonds_accepted": 1, "angle_from_the_leaving_atom": 77}, {"atoms": "Si2–O12", "group": "OH", "length_ang": 1.627, "bond_order": 0.78, "charge": -0.91, "hydrogen_bonds_accepted": 0, "angle_from_the_leaving_atom": 74}], "other_changing_bonds": [{"atoms": "O1–H16", "length_ang": 1.533, "bond_order": 0.17}, {"atoms": "C5–H23", "length_ang": 2.17, "bond_order": 0.06}, {"atoms": "O10–H16", "length_ang": 1.031, "bond_order": 0.64}]}, "the products' complex"], "barrier_at_25_C_kJ_per_mol": {"ωB97M-V": 153.9, "PBE0-D3(BJ)": 161.3, "r²SCAN-D4": 152.1, "LC-ωPBE-D3(BJ)": 170.2, "ωB97M-V in C-PCM": 181.3}}, "net_reaction": {"about": "That bond's reaction with the neutral reagent, between separate molecules in the continuum with no explicit water, each at 1 mol/L but for water, which is pure. Against eight measured equilibria, ωB97M-V's net reactions are 28 kJ/mol (109%) too favourable for the four in which HF replaces a borate's OH, and 6 (47%) off on average for the rest.", "smiles": "O + O[Si](O)(O)C(F)(F)F >> FC(F)F + O[Si](O)(O)O", "free_energy_at_25_C_kJ_per_mol": {"ωB97M-V": -135.0, "PBE0-D3(BJ)": -134.2, "r²SCAN-D4": -136.5, "LC-ωPBE-D3(BJ)": -134.4, "CCSD(T)": -138.6, "ωB97M-V in C-PCM": -136.5}, "energy_without_thermal_terms_by_ωB97M-V_kJ_per_mol": -129.1}, "starts_in_the_search": 6266, "series": ["Si(OH)₃ bound to an organic group, in which what changes is the group that leaves", "Si(OH)₃–CF₃ with each etchant"], "structures_ang": {"the separate cluster": ["O 1.737 0.547 -0.503", "Si 0.189 0.485 -0.024", "O -0.746 1.126 -1.187", "O 0.021 1.094 1.466", "C -0.323 -1.358 0.226", "F -0.157 -2.086 -0.911", "F 0.399 -1.987 1.188", "F -1.629 -1.496 0.579", "H 1.983 0.428 -1.434", "H -1.704 1.227 -1.068", "H 0.230 2.020 1.668"], "the reactants' complex": ["O -0.080 -1.381 -1.249", "Si 0.245 -1.462 0.327", "O -1.154 -1.179 1.141", "O 1.499 -0.602 0.867", "C 0.757 -3.294 0.645", "F -0.145 -4.182 0.151", "F 1.951 -3.612 0.079", "F 0.880 -3.576 1.971", "O -2.597 0.983 0.110", "O 0.390 0.891 -2.631", "O 1.203 2.061 1.257", "O -0.582 2.311 -0.650", "H 0.115 -0.574 -1.791", "H -1.153 -1.169 2.112", "H 1.429 0.371 1.048", "H -2.224 0.188 0.553", "H -3.123 1.441 0.785", "H -1.426 1.789 -0.328", "H 1.323 1.060 -2.843", "H -0.089 0.969 -3.473", "H 0.870 2.296 2.140", "H 2.007 2.592 1.133", "H 0.105 2.268 0.090", "H -0.201 1.814 -1.443"], "saddle 1": ["O -0.607 -2.941 1.225", "Si -0.578 -1.747 0.059", "O -0.842 -2.842 -1.189", "O 0.971 -1.130 -0.098", "C -1.589 -0.419 -0.997", "F -1.312 -0.469 -2.330", "F -1.388 0.885 -0.656", "F -2.938 -0.621 -0.894", "O -1.106 -0.511 1.518", "O 1.843 0.728 -1.586", "O 0.068 1.741 1.931", "O 1.051 2.863 -0.450", "H -0.393 -2.722 2.142", "H 1.454 0.650 -2.477", "H 1.660 -1.430 0.517", "H -0.650 -3.766 -0.970", "H 0.327 3.309 -0.921", "H -1.356 -0.851 2.392", "H 1.522 1.619 -1.169", "H 1.481 -0.048 -1.005", "H -0.630 0.385 1.655", "H 0.441 2.155 1.120", "H 0.822 1.629 2.532", "H 1.748 3.532 -0.347"], "intermediate 1": ["O 0.250 -2.824 1.231", "Si -0.526 -1.718 0.153", "O 0.926 -1.353 -0.698", "O -1.587 -2.903 -0.369", "C -1.475 -0.486 -1.119", "F -1.422 -0.901 -2.426", "F -1.008 0.807 -1.156", "F -2.814 -0.353 -0.851", "O -0.939 -0.611 1.406", "O 1.993 0.754 -1.456", "O -0.684 1.843 1.662", "O 1.248 2.699 0.122", "H 0.983 -2.471 1.756", "H 1.726 0.968 -2.369", "H -1.456 -3.765 0.052", "H 1.678 -1.915 -0.450", "H 0.943 3.460 -0.404", "H -0.770 -0.950 2.300", "H 1.709 1.526 -0.860", "H 1.488 -0.134 -1.150", "H -0.813 0.797 1.501", "H -1.507 2.304 1.415", "H 0.060 2.193 1.064", "H 1.996 3.033 0.647"], "saddle 2": ["O -1.543 0.040 -1.339", "Si -0.847 -1.038 -0.323", "O 0.696 -1.013 -0.929", "O -0.990 -0.332 1.178", "C 0.586 -2.794 1.457", "F 1.847 -2.935 0.803", "F 0.040 -4.083 1.269", "F 0.965 -2.840 2.796", "O -1.661 -2.438 -0.507", "O 1.771 1.118 -1.798", "O -0.602 2.137 1.552", "O 0.392 3.013 -0.686", "H -2.481 0.253 -1.226", "H 1.688 1.169 -2.769", "H -0.539 -0.911 1.827", "H 1.349 -1.596 -0.499", "H -0.327 3.297 -1.279", "H -1.397 -3.189 0.050", "H 1.234 1.889 -1.393", "H 1.345 0.230 -1.479", "H -0.783 1.121 1.420", "H -1.450 2.582 1.736", "H -0.229 2.514 0.680", "H 0.937 3.807 -0.541"], "the products' complex": ["O 3.248 -1.075 1.108", "Si 1.888 -0.530 0.401", "O 1.288 0.545 1.459", "O 2.137 0.144 -1.088", "C -2.174 -0.514 1.541", "F -3.365 -0.976 1.117", "F -1.535 -1.530 2.151", "F -2.406 0.435 2.466", "O 0.830 -1.725 0.008", "O -1.292 -1.114 -1.742", "O -0.538 2.318 0.286", "O -0.198 1.136 -2.012", "H 3.727 -1.817 0.707", "H 0.609 1.182 1.138", "H 2.878 0.759 -1.199", "H 0.748 0.850 -1.853", "H 0.490 -2.293 0.717", "H -1.585 -0.119 0.705", "H -1.303 -1.654 -2.548", "H -0.598 -1.506 -1.163", "H -1.440 2.339 0.648", "H -0.232 3.241 0.306", "H -0.439 1.666 -1.179", "H -0.737 0.236 -1.973"], "saddle 3": ["O 0.279 0.163 -1.305", "Si 0.025 -1.341 -0.669", "O -1.074 -1.311 0.554", "O 1.252 -2.412 -0.649", "C -0.988 -2.195 -2.099", "F -1.362 -3.471 -1.800", "F -2.143 -1.532 -2.397", "F -0.297 -2.275 -3.271", "O 2.030 2.332 1.169", "O -0.312 2.344 0.051", "O -1.777 1.131 1.711", "O 1.336 -0.417 1.075", "H 0.313 0.267 -2.270", "H -1.834 -1.915 0.513", "H 1.967 -2.241 -0.015", "H 0.575 2.490 0.520", "H 2.762 2.682 0.635", "H 2.153 2.704 2.058", "H -0.961 1.932 0.760", "H -0.124 1.580 -0.575", "H -1.627 0.214 1.384", "H -2.729 1.293 1.617", "H 1.619 0.523 1.063", "H 0.915 -0.546 1.940"], "intermediate 2": ["O 0.458 0.181 -1.461", "Si 0.318 -1.215 -0.535", "O -0.613 -1.079 0.833", "O 1.276 -2.513 -0.856", "C -1.185 -1.989 -1.549", "F -1.612 -3.192 -1.064", "F -2.301 -1.194 -1.563", "F -0.898 -2.217 -2.870", "O 1.451 1.898 1.771", "O -0.300 2.335 -0.125", "O -2.300 1.186 0.912", "O 1.815 -0.467 0.546", "H 0.042 0.189 -2.337", "H -0.183 -0.948 1.692", "H 2.148 -2.599 -0.442", "H 0.368 2.322 0.632", "H 2.247 2.453 1.837", "H 1.086 1.852 2.671", "H -1.187 1.961 0.281", "H 0.017 1.602 -0.743", "H -1.910 0.283 0.907", "H -3.088 1.135 0.347", "H 1.682 0.399 1.028", "H 2.668 -0.383 0.086"], "saddle 4": ["O 0.288 -1.405 1.584", "Si 0.576 -1.210 -0.037", "O -0.948 -0.899 -0.564", "O 1.517 0.161 -0.104", "C 1.039 -0.883 -2.921", "F 1.491 -1.537 -4.063", "F 1.791 0.325 -2.969", "F -0.237 -0.422 -3.345", "O -1.914 1.357 0.812", "O -1.504 -0.114 2.874", "O 0.458 2.358 0.776", "O 1.314 -2.574 -0.529", "H 1.001 -1.740 2.152", "H -1.054 -0.771 -1.523", "H 1.907 0.368 -0.974", "H -0.763 -0.671 2.424", "H -1.810 0.623 0.160", "H -2.737 1.828 0.600", "H -1.110 0.369 3.625", "H -1.785 0.567 2.165", "H -0.540 2.123 0.780", "H 0.944 1.522 0.429", "H 1.476 -2.457 -1.492", "H 0.602 3.083 0.138"]}, "run_times": ["search by a learned potential (OrbMol-v2) plus a model of solvation (24 atoms): 810 s on 32 vCPUs (AMD EPYC).", "convergence of saddles, with the descents to their ends, by B3LYP-D4 in C-PCM water, in PySCF, 4 runs (24 atoms): 474 to 887 s each on 8 vCPUs (AMD EPYC).", "relaxation of the lowest candidates by B3LYP-D4 in C-PCM water, in PySCF, 4 runs (24 atoms): 338 to 771 s each on 8 vCPUs (AMD EPYC, Intel Xeon).", "vibrations by B3LYP-D4 in C-PCM water, in PySCF, 8 runs (24 atoms): 432 to 1,017 s each on 16 vCPUs (AMD EPYC, Intel Xeon).", "search by a learned potential (OrbMol-v2) plus a model of solvation, 2 runs (11 to 13 atoms): 41 to 310 s each on 16 vCPUs (AMD EPYC).", "relaxation of the lowest candidates by B3LYP-D4 in C-PCM water, in PySCF, 5 runs (3 to 13 atoms): 15 to 107 s each on 4 vCPUs (AMD EPYC).", "vibrations by B3LYP-D4 in C-PCM water, in PySCF, 5 runs (3 to 13 atoms): 7 to 277 s each on 4 vCPUs (AMD EPYC, Intel Xeon).", "search by a learned potential (OrbMol-v2) plus a model of solvation, 3 runs (3 to 9 atoms): 10 to 208 s each on 4 vCPUs (AMD EPYC).", "def2-TZVPD single points in PySCF, in four functionals in SMD water, and in ωB97M-V also in C-PCM and a vacuum, 13 runs (3 to 24 atoms): 18 to 1,128 s each on 4 vCPUs (AMD EPYC, Intel Xeon)."]}